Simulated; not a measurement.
{"formula": "Ba2AlTaS6", "space_group": "R-3m", "property": "relaxed structure and formation energy", "method": {"name": "r²SCAN", "program": "dft", "known_error": "On compounds other than oxides and halides in our tests, it missed measured formation enthalpies by 0.06 eV per atom and volumes by 1.6% on average. Its competing phases and elements may have used any of our builds. Put on one zero, their energies agreed within 0.13 meV per atom in nine of ten, but about one magnetic run in fifty ended in another state."}, "notes": ["A learned potential took the relaxation's first steps, and DFT finished it. No distortion of lower symmetry was looked for, except any that an order of spins or orbitals brings, so the crystal may be unstable against one.", "The values with spin–orbit coupling rest on a further run, with no atom moved. All the others leave it out.", "The hull is built from a list of measured and predicted phases of these elements, in the same method. Most of those were relaxed by a learned potential and then loosely by DFT, which in a few left the potential's cell as it was.", "In our tests the cohesive energies of 22 transition metals missed by 0.4 eV per atom on average, and a compound carries its elements' errors in proportion.", "A label such as Ba1 counts that element's sites, in the structure's order.", "The formation energy is relative to bcc Ba, fcc Al, bcc Ta and orthorhombic S₈.", "Our list of phases has no other structure of this formula, so none was compared."], "structure": {"cell": {"a": 6.841, "c": 34.133}, "sites": [["Ba", "6c", 0, 0, 0.1237], ["Ba", "6c", 0, 0, 0.2923], ["Al", "3a", 0, 0, 0], ["Al", "3b", 0, 0, 0.5], ["Ta", "6c", 0, 0, 0.414], ["S", "18h", 0.163, 0.837, 0.4579], ["S", "18h", 0.1642, 0.8358, 0.0405]], "relaxed_in": "r²SCAN", "before_relaxation": {"source": "a calculated one from the Alexandria database", "space_group": "R-3m", "cell": {"a": 6.876, "c": 34.323}, "sites": [["Ba", "6c", 0, 0, 0.123], ["Ba", "6c", 0, 0, 0.2932], ["Al", "3a", 0, 0, 0], ["Al", "3b", 0, 0, 0.5], ["Ta", "6c", 0, 0, 0.4143], ["S", "18h", 0.1631, 0.8369, 0.4581], ["S", "18h", 0.1642, 0.8358, 0.0405]]}}, "values": {"formation_energy_eV_per_atom": -1.7, "energy_above_hull_meV_per_atom": 88, "cohesive_energy_eV_per_atom": 5.03, "band_gap_eV": 0.74, "gap_is_direct": true, "least_direct_gap_eV": 0.74, "density_g_per_cm3": 4.86, "volume_Å3_per_atom": 23.06, "magnetic_order": "none", "formation_energy_with_spin_orbit_eV_per_atom": -1.699, "band_gap_with_spin_orbit_eV": 0.73, "least_direct_gap_with_spin_orbit_eV": 0.73, "dimensions_of_bonding": 3, "is_polar": false, "nearest_neighbours_Å": {"Al–S": 2.39, "Ta–S": 2.43, "Ba–S": 3.42}, "neighbours": {"Ba1 and Ba2": "12 S at 3.42 to 3.54 Å", "Al1": "6 S at 2.39 Å [AlS₆ octahedron]", "Al2": "6 S at 2.41 Å and 2 Ta at 2.94 Å [AlS₆ octahedron]", "Ta": "6 S (3 at 2.43 and 3 at 2.45 Å) and 1 Al at 2.94 Å [TaS₆ octahedron]", "S1 and S2": "1 Al at 2.39 to 2.41 Å, 1 Ta at 2.43 to 2.45 Å (Al–S–Ta 74 to 179°) and 4 Ba at 3.42 to 3.54 Å"}, "lowest_mixture_of_other_formulas": [{"formula": "Ba3Ta2S8", "space_group": "P2/m", "share_of_atoms": 0.65, "formation_energy_eV_per_atom": -1.817, "structure_is_from": "the Materials Project"}, {"formula": "BaAl2S4", "space_group": "Cccm", "share_of_atoms": 0.35, "formation_energy_eV_per_atom": -1.736, "structure_is_by_analogy": true}], "energy_above_that_mixture_meV_per_atom": 88}, "notes_on_the_results": {"notes": ["Through its 12 S, Ba1 shares faces with 7 Ba, 4 Al and 3 Ta, and corners with 9 Ba and 3 Ta. Through its 12 S, Ba2 shares faces with 7 Ba, 3 Al and 4 Ta, and corners with 9 Ba and 3 Al. Through its 6 S, Al1 shares faces with 8 Ba, and corners with 6 Ta. Through its 6 S, Al2 shares faces with 6 Ba and 2 Ta, and corners with 6 Ba. Through its 6 S, Ta shares faces with 7 Ba and 1 Al, and corners with 3 Ba and 3 Al.", "No moments survive from a start with parallel spins.", "The band gap is direct, at Γ.", "At its size, the gap in r²SCAN is typically 20 to 40% too narrow, by our tests, and can be under half the real one."]}, "run_times": {"relaxation_and_ground_state": ["The learned potential PET-MAD, first guess at the structure, which DFT may not use (20 atoms): 12 s on 4 vCPUs (AMD EPYC).", "r²SCAN single point, 4 runs (20 atoms): from 12 s (32 k-points) to 32 s (128 k-points) on 4 vCPUs (AMD EPYC), summing to 81 s.", "r²SCAN relaxation (20 atoms, 49 k-points, 7 steps): 11 s on 16 vCPUs (AMD EPYC).", "r²SCAN single point with band energies (20 atoms, 50 k-points, bands at 35 k-points): 11 s on 16 vCPUs (AMD EPYC).", "r²SCAN single point with band energies (20 atoms, 50 k-points, bands at 3 k-points): 14 s on 4 vCPUs (AMD EPYC).", "r²SCAN+SOC single point with band energies (20 atoms, 32 k-points, bands at 8 k-points): 12 s on 16 vCPUs (AMD EPYC).", "Together these used 16 vCPU-minutes."]}}